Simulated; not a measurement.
{"formula": "Y6GeSe5", "space_group": "C2/m", "property": "electric field gradients and quadrupole couplings", "method": {"name": "r²SCAN", "program": "dft", "known_error": "In our tests on 74 crystals, 83 quadrupole couplings of various elements lay typically 10% from the measured ones, and within 25% four times in five, though small ones can be far off."}, "notes": ["The gradients are for atoms at rest. Vzz is the tensor's principal value of largest size. A coupling is the size of eQVzz/h, for the isotope's tabulated quadrupole moment Q (Stone, IAEA, INDC(NDS)-0833, 2021). A site's number counts its element's sites in the structure's order."], "caution": "Some of these results are doubtful; see the notes after them.", "values": {"sites": {"Y1": {"Vzz_1e21_V_per_m2": -4.16, "asymmetry": 0.01}, "Y2": {"Vzz_1e21_V_per_m2": -4.26, "asymmetry": 0.03}, "Ge": {"Vzz_1e21_V_per_m2": 0.13, "asymmetry": 0.01, "Vzz_axis": "along b", "isotope": "73Ge", "quadrupole_coupling_size_MHz": 0.632, "highest_NQR_line_MHz": 0.105}, "Se1": {"Vzz_1e21_V_per_m2": 2.99, "asymmetry": 0.57}, "Se2": {"Vzz_1e21_V_per_m2": 0.94, "asymmetry": 0.17}, "Se3": {"Vzz_1e21_V_per_m2": -1.83, "asymmetry": 0.0}}}, "structure": {"cell": {"a": 7.102, "b": 12.283, "c": 7.085, "beta": 109.45}, "sites": [["Y", "4i", 0.2406, 0, 0.7561], ["Y", "8j", 0.2417, 0.1617, 0.2428], ["Ge", "2a", 0, 0, 0], ["Se", "2d", 0, 0.5, 0.5], ["Se", "4g", 0, 0.3338, 0], ["Se", "4h", 0, 0.1701, 0.5]], "relaxed_in": "r²SCAN", "starting_structure": "a calculated one from the Alexandria database"}, "ground_state": {"method": "r²SCAN", "program": "dft", "energy_above_hull_meV_per_atom": 0, "magnetic_order": "none"}, "notes_on_the_results": {"notes": ["At Ge, a coarser mesh of k-points changes the gradient by 21%.", "By Löwdin's projections, Ge's p orbital along the axis of Vzz holds 1.14 electrons, and the two across it 1.14 each on average. These counts move charge from anions to cations, so they compare only between sites with like neighbours, and to about 0.03 electron. In our tests an imbalance of under 0.2 electron followed the gradient poorly.", "At Y1, Y2, Se1, Se2 and Se3, a coarser mesh of k-points may change the gradient by up to a quarter, or by 0.04 × 10²¹ V/m² where it is small."]}, "run_times": {"this_property": ["r²SCAN single point with electric field gradients, 2 runs (12 atoms): 14 s (288 k-points) and 20 s (9×9×9 k-mesh) on 16 vCPUs (AMD EPYC).", "r²SCAN single point (12 atoms, 288 k-points): 18 s on 16 vCPUs (AMD EPYC).", "Together these used 14 vCPU-minutes."]}}